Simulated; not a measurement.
{"formula": "Ba3Al4O9", "space_group": "P-1", "property": "point defect", "of": {"defect": "Cl on O's site", "site": ["O", "2i", 0.0386, 0.7902, 0.371]}, "method": {"name": "DD-RSH-CAM supercell at one k-point, with the atoms held where r²SCAN left them after a search in PBEsol, and corrected for its size", "program": "VASP 6.6.1, with our DFT code for the band gap and the permittivities, and pydefect 0.10.1 for the correction", "known_error": "Seventeen donors' levels were 0.19 eV from measured ones on average, but the six deeper than 0.1 eV were 0.4 off and the worst 1.7."}, "notes": ["VASP then ran DD-RSH-CAM on four of the defect's structures and on the perfect cell, with the atoms held. Those are the states that were stable in r²SCAN or might become so, and the hybrid hasn't tested any other charge. The valence-band top is the perfect cell's highest level, moved by r²SCAN's step from its k-point to the true top, and the gap of 7.5 eV is DD-RSH-CAM's by our DFT code. DD-RSH-CAM's share of exact exchange falls from 100% at short range to 34% at long range, which is the inverse of the crystal's electronic permittivity, and is half way between at 0.4 Å.", "Only the nearest neighbours are listed, so longer bonds may be left out.", "The remaining notes are on the crystal's structure and ground state.", "The gap in r²SCAN is typically 20 to 30% too narrow, by our tests."], "caution": "Some of these results are doubtful; see the notes after them.", "values": {"host_band_gap_eV": 7.47, "stable_charges": [1, 0, -1], "further_charges_may_be_stable": true, "transition_levels": [{"charges": "+1/0", "above_valence_band_eV": 6.51, "below_conduction_band_eV": 0.96}, {"charges": "0/-1", "above_valence_band_eV": 6.71, "below_conduction_band_eV": 0.75}]}, "structure": {"cell": {"a": 6.934, "b": 8.154, "c": 9.764, "alpha": 85.05, "beta": 73.61, "gamma": 73.7}, "sites": [["Ba", "2i", 0.0485, 0.0545, 0.1945], ["Ba", "2i", 0.1764, 0.5607, 0.1523], ["Ba", "2i", 0.3032, 0.2176, 0.4627], ["Al", "2i", 0.2607, 0.7221, 0.433], ["Al", "2i", 0.3338, 0.5581, 0.7323], ["Al", "2i", 0.414, 0.1848, 0.8057], ["Al", "2i", 0.4339, 0.8225, 0.9112], ["O", "2i", 0.0386, 0.7902, 0.371], ["O", "2i", 0.2044, 0.6995, 0.6196], ["O", "2i", 0.2317, 0.382, 0.7913], ["O", "2i", 0.2809, 0.0292, 0.8796], ["O", "2i", 0.2953, 0.6813, 0.8825], ["O", "2i", 0.3101, 0.2308, 0.1939], ["O", "2i", 0.3985, 0.5183, 0.3546], ["O", "2i", 0.4162, 0.7982, 0.0947], ["O", "2i", 0.4236, 0.8656, 0.3731]], "relaxed_in": "r²SCAN", "starting_structure": "a guess, made by putting other elements into another crystal's structure, and relaxing or resizing it with learned potentials"}, "ground_state": {"method": "r²SCAN", "program": "our DFT code", "energy_above_hull_meV_per_atom": 0, "magnetic_order": "none"}, "notes_on_the_results": {"notes": ["Charges from +1 to −1 were calculated, in a supercell of 96 atoms whose images lie 12.1 Å apart. There, at one mean-value k-point, away from Γ, VASP relaxed 13 defect structures with PBEsol, and then, with r²SCAN, the best at each charge that the defect held. A relaxation stops, often at its first step in the second functional, once it is predicted to gain under 4 meV more in the first or 8 meV in the second, and that gain is counted. One that runs out of steps may have up to 50 meV left. The size correction (after Kumagai and Oba) uses a static permittivity of 8.7 to 10.1 by axis. Of three sites it is on the one that is lowest at a charge of +1, by 0.75 and 1.38 eV in PBEsol. Its other charges were started only there, and on another site its levels may differ. Of the nine sites that O has, only three were calculated.", "As the Fermi level rises through the gap, the defect's charge goes from +1 to 0, then −1. (+1/0) lies 6.51 eV above the valence-band top and 0.96 eV below the conduction-band bottom. (0/−1) lies 6.71 eV above the valence-band top and 0.75 eV below the conduction-band bottom.", "Counting from the valence-band top, the study from r²SCAN's energies, in HSE06's gap of 5.4 eV, has (+1/0) at 4.66 eV. That puts (+1/0) 0.76 eV below HSE06's conduction-band bottom. That study's energy at a charge of 0 isn't plain r²SCAN's, whose self-interaction tends to spread a carrier. The trapped electron's energy is taken from its orbital, as calculated in the same structure without that carrier. Not all of that study's levels are settled.", "At a charge of +1, it has 1 Al at 2.23 Å and 3 Ba at 2.91 to 3.17 Å, where O had 1 Al at 1.74 Å and 3 Ba at 2.48 to 2.74 Å, and lies 0.3 Å off the site. At a charge of 0, with one unpaired electron and 52% of the atoms' spin on two Ba, it has 1 Al at 2.22 Å and 2 Ba at 2.92 Å, where O had 1 Al at 1.74 Å and 2 Ba at 2.48 to 2.65 Å, and lies 0.7 Å off the site. At a charge of −1, it has 2 Al at 2.59 to 2.69 Å, 5 O at 2.84 to 3.01 Å and 4 Ba at 2.92 to 3.18 Å, where O had 1 Al at 1.74 Å, 2 Ba at 2.48 to 2.65 Å and 2 O at 2.92 Å, and lies 1.9 Å off the site.", "With self-interaction taken out, the study in r²SCAN traps an electron 0.76 eV from the conduction-band bottom, at a charge of 0. Methods can differ by half an eV or more on such a carrier, even on one structure.", "No starting structure put a second electron into the first one's distortion, so a state with two may lie lower than any here, which would deepen its level or add one.", "The charge 0 is stable by only 0.10 eV, which is within this method's error, so it may not be stable at all. In the study in r²SCAN, the last electron at a charge of −1 is bound hardly more deeply, if at all, than one that traps itself in the perfect crystal, which gains perhaps 0.26 eV with its self-interaction avoided. So it may belong or pass to the host, and that charge may not be stable. In our tests on nine oxides of Zn, Cd or main-group metals, DD-RSH-CAM's gap was always wider than the measured one, by 0.7 eV on average. So this gap may be too wide, and levels may lie nearer one edge or both than is given."]}, "run_times": {"this_property": ["Our DFT code, r²SCAN DFPT permittivity and Born charges with their ground state (32 atoms, 24 k-points, further k-points of its own for the field's response): 42 s on 16 vCPUs (AMD EPYC).", "Our DFT code, RPA@r²SCAN dielectric matrix at one q-point with its ground state (32 atoms, 2 k-points, 2,121 empty bands, 100 eV screening cutoff): 2.3 min on 16 vCPUs (AMD EPYC).", "Our DFT code, DD-RSH-CAM single point (32 atoms, 12 k-points): 2.2 min on 16 vCPUs (AMD EPYC).", "Our DFT code, DD-RSH-CAM's screened stand-in single point with band energies (32 atoms, 12 k-points, bands at 1 k-point): 3.2 min on 16 vCPUs (AMD EPYC).", "Our DFT code, r²SCAN single point (32 atoms, 24 k-points): 9 s on 16 vCPUs (AMD EPYC).", "Our DFT code, HSE06 single point with band energies (32 atoms, 12 k-points, bands at 1 k-point): 2.8 min on 16 vCPUs (AMD EPYC).", "Our DFT code, r²SCAN single point with band energies (32 atoms, 48 k-points, bands at 4 k-points): 15 s on 16 vCPUs (AMD EPYC).", "Our DFT code, r²SCAN DFPT Γ-point phonons, permittivity and Born charges with their ground state (32 atoms, 24 k-points, further k-points of its own for the field's response): 89 s on 16 vCPUs (AMD EPYC).", "pydefect, finite-size charge corrections, 17 runs: 2 to 4 s each on 4 vCPUs (AMD EPYC), summing to 52 s.", "Its runs, timed or not, include those on the perfect crystal, and the semilocal search for the defect's structures."]}}